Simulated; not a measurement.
{"title": "Diffusion of Sb through NiSi₂, by Si vacancies", "series": ["Guests in NiSi₂, on the Si site", "Sb in silicides, on a non-metal's site"], "method": "Plane-wave PAW DFT in our DFT code, in a neutral periodic cell of the ideal crystal, of fixed size, at 0 K, with no zero-point energy or spin–orbit coupling. The learned potential PET-MAD-S 1.6 proposed starting structures, and gives none of the values. r²SCAN relaxed them with quicker settings: a 2×2×2 k-mesh, a smearing of 0.2 eV, coarser grids, larger cores for a host's late metals, and plane waves that fade out around 390 eV. r²SCAN's energies are single points at those structures, on a 5×5×5 mesh (interpolated from a coarser one) with that cutoff at 510 eV and a search for lower electronic and magnetic states, and are extrapolated from a smearing of 0.1 eV to none. PBEsol, RPBE and optB86b-vdW gave single points on the coarse mesh, with spin only where r²SCAN has moments and with those structures stretched to each one's own lattice, and take r²SCAN's correction for the mesh.", "search": "The potential found 9 forms and tried 50 paths between them. r²SCAN then made 10 relaxations, screened the saddles that could matter by single points, and made 2 climbing-image elastic bands, from bent starts. No saddle's vibrations were calculated. The search allows one vacancy, within 4.9 Å of the guest, and at most one host atom on a wrong site, so it leaves out clusters of vacancies. This is diffusion through the perfect lattice, while in a real film grain boundaries are often much faster.", "definitions": "The migration barrier is the highest saddle of the lowest path found on which the guest can travel without end, over the defect's lowest form. The pair has to travel as a whole, so the vacancy must also get round the guest, or leave it and come back. A binding energy is positive where the two attract. The activation energies are the highest saddle over the lone guest on its site, with and without the cost of making the vacancy, and hold at low temperature while few guests are paired. But where a vacancy costs less than the binding energy, most guests on these sites are paired in equilibrium, so the one with equilibrium vacancies counts from the pair, and equals the migration barrier. Clusters aren't allowed for. A guest that prefers another sort of site has to pay that difference too. A removed host atom goes to a reservoir at either of two limits. Each is where the host meets that pure element (face-centred cubic Ni; diamond-cubic Si) or, if that comes first, where the other element's vacancies cost nothing. Each method has its own limits, which are named as in r²SCAN. These are outer bounds, which ignore antisites, the host's other compounds and any that the guest would form. A relaxation volume is by how much the defect would swell a free crystal, and directions are on the conventional cell's three axes.", "known_errors": "Against measurements, the main method's activation energies with equilibrium vacancies, taken at a pure element's chemical potential or midway between the two and not at these records' narrower limits, were 51% off on average (2.25 eV, and at worst 101% too high, for Mo in MoSi₂) for 10 cases in TiC, ZrC, NbC, NiAl, MoSi₂, TiSi₂, CoSi₂ and TiN, and 9 were too high. That misses our mark for the values. The other functionals erred alike. The cell's size and the search's limits explain a part. The rest, which wasn't tested, is probably that real samples are off stoichiometry, and diffuse by clusters of defects or along boundaries. So diffusion in a real film may be many decades faster. The barrier wasn't checked apart from the other terms. In tests, a final mesh 1.6 times as dense moved 9 barriers by 0.01 eV on average (0.4% of their size, and 0.03 eV at most), and 21 vacancies' formation energies by 0.03 eV on average (1.4% of their size, and 0.13 eV at most). Cells of twice the size moved 14 barriers by 0.09 eV on average (3.0% of their size, and 0.39 eV at most), and 12 vacancies' formation energies by 0.07 eV on average (2.3% of their size, and 0.29 eV at most). VASP in our DFT code's place moved 7 barriers by 0.01 eV on average (0.3% of their size, and 0.02 eV at most), and 4 vacancies' formation energies by 0.01 eV on average (0.3% of their size, and 0.02 eV at most). The search can miss a lower path or form. Of 53 routes that a test searched again, twice as hard and with other potentials, 4 ended with a saddle or a resting form over 0.1 eV lower, and 2 with one that much higher, by up to 23% of the barrier. Binding energies are less sure in proportion. The denser mesh moved 7 of them by 0.03 eV on average (9% of their size, and 0.06 eV at most), and the larger cells moved 10 by 0.04 eV (10%, and 0.14 eV at most).", "doubts": ["Some of these results are doubtful; see the notes after them."], "host": {"name": "NiSi₂", "structure": "fluorite", "space_group": "Fm-3m (225)", "r²SCAN lattice constants, Å": [5.386, 5.386, 5.386], "r²SCAN bulk modulus, GPa": 161, "supercell": "192 sites, at least 15.23 Å from their images", "formation energy, eV per atom": {"r²SCAN": -0.35, "PBEsol": -0.45, "RPBE": -0.31, "optB86b-vdW": -0.33}, "r²SCAN mean Bader charges, e": {"Ni": -0.97, "Si": 0.49}, "r²SCAN chemical potentials, in eV from the pure elements'": {"Ni-rich (where Si vacancies cost nothing)": {"Ni": -0.71, "Si": -0.17}, "Si-rich": {"Ni": -1.05, "Si": 0.0}}}, "values": {"migration barrier, eV": {"r²SCAN": 1.58, "PBEsol": 1.43, "RPBE": 1.37, "optB86b-vdW": 1.36}, "vacancy's formation energy, eV": {"against pure Si": {"r²SCAN": 0.17, "PBEsol": 0.71, "RPBE": 0.59, "optB86b-vdW": 0.56}, "Ni-rich (where Si vacancies cost nothing)": {"r²SCAN": 0.0, "PBEsol": 0.03, "RPBE": 0.12, "optB86b-vdW": 0.07}, "Si-rich": {"r²SCAN": 0.17, "PBEsol": 0.71, "RPBE": 0.59, "optB86b-vdW": 0.56}}, "activation energy with equilibrium vacancies, eV": {"Ni-rich (where Si vacancies cost nothing)": {"r²SCAN": 1.58, "PBEsol": 1.43, "RPBE": 1.37, "optB86b-vdW": 1.36}, "Si-rich": {"r²SCAN": 1.58, "PBEsol": 1.43, "RPBE": 1.37, "optB86b-vdW": 1.36}}, "binding energy of the lowest pair, eV": {"r²SCAN": 0.76, "PBEsol": 0.73, "RPBE": 0.69, "optB86b-vdW": 0.7}, "activation energy at a fixed concentration of vacancies, eV": {"r²SCAN": 0.82, "PBEsol": 0.7, "RPBE": 0.68, "optB86b-vdW": 0.66}, "r²SCAN binding energy of a pair 4.66 Å apart, partly with the quicker settings, eV": 0.01, "the path's highest hop that moves the guest": {"in which": "the guest moves 2.14 Å", "its top over the lowest pair, eV": {"r²SCAN": 1.16, "PBEsol": 0.97, "RPBE": 0.92, "optB86b-vdW": 0.92}}, "directions": "That barrier is for travel in all three dimensions.", "agreement": "r²SCAN, PBEsol, RPBE and optB86b-vdW put the migration barrier from 1.36 to 1.58 eV, a spread of 14% of r²SCAN's value."}, "rates": {"about": "Each is log₁₀ of a rate in s⁻¹, as ν exp(−E/kT) with that functional's energy. ν is 6.5 THz, the frequency in a sine-shaped well of the limiting hop's r²SCAN height, length and mass. That leaves out the entropy and the number of equivalent hops, which can add two or more decades, and an error of 0.1 eV is 0.75 decades at 400 °C.", "one pair's passages over the highest saddle": {"100 °C": {"r²SCAN": -8.5, "PBEsol": -6.5, "RPBE": -5.7, "optB86b-vdW": -5.6}, "400 °C": {"r²SCAN": 1.0, "PBEsol": 2.1, "RPBE": 2.5, "optB86b-vdW": 2.6}, "800 °C": {"r²SCAN": 5.4, "PBEsol": 6.1, "RPBE": 6.4, "optB86b-vdW": 6.4}}}, "the lowest form, in r²SCAN": {"form": "The guest is on a site of Si, 0.28 Å from its centre. Empty site: Si (2.4 Å from the guest).", "guest's nearest atoms' distances, Å": {"Ni": [2.41, 2.41, 2.53, 2.53], "Si": [2.81, 2.81, 2.81, 2.81, 2.97]}, "guest's Bader charge, e": 0.34, "guest's Bader volume, Å³": 20.0, "guest's moment, μB": 0.0, "relaxation volume, Å³": 3.0, "atoms around the guest (x y z from it, Å)": "Ni 1.07 1.53 -1.53; Ni 1.07 -1.53 1.53; Ni -1.62 1.37 1.38; Ni -1.63 -1.37 -1.38; Si -0.27 2.79 -0.04; Si -0.27 -2.79 0.04; Si -0.27 0.04 -2.79; Si -0.27 -0.04 2.79; Si -2.97 0.00 0.00"}, "the highest saddle, in r²SCAN": {"on a hop in which": "an atom of Si moves 2.51 Å", "that atom's nearest atoms' distances, Å": {"Ni": [2.15, 2.17], "Si": [2.7, 2.71, 2.73]}, "guest's nearest atoms' distances, Å": {"Ni": [2.42, 2.43, 2.5, 2.52], "Si": [2.8, 2.8, 2.82, 2.82, 2.9]}, "guest's Bader charge, e": 0.33, "guest's Bader volume, Å³": 19.6, "guest's moment, μB": 0.0, "relaxation volume, Å³": 6.0, "atoms around the guest (x y z from it, Å)": "Ni 1.08 1.59 -1.47; Ni 1.16 -1.52 1.50; Ni -1.55 -1.38 -1.39; Ni -1.57 1.38 1.40; Si -0.19 -0.04 2.79; Si -0.17 -2.79 0.02; Si -0.12 0.04 -2.82; Si -0.22 2.81 0.00; Si -2.90 0.00 0.00; Si 2.86 0.35 -1.32"}, "path": {"about": "Energies here are r²SCAN's with the quicker settings, over form A, which is the lowest with the final ones. These hops can be repeated without end, and each round advances the guest by 1.9 Å along [1 1 0] on average.", "forms": {"A": {"energy, eV": 0.0, "form": "The guest is on a site of Si, 0.28 Å from its centre. Empty site: Si (2.4 Å from the guest)."}, "B": {"energy, eV": 0.71, "form": "The guest is on a site of Si, 0.02 Å from its centre. Empty site: Si (3.8 Å from the guest)."}}, "hops": [{"from": "A", "to": "B", "in which": "an atom of Si moves 2.51 Å", "top, eV": 1.57}, {"from": "B", "to": "A", "in which": "an atom of Si moves 2.51 Å", "top, eV": 1.57}, {"from": "A", "to": "A", "in which": "the guest moves 2.14 Å", "top, eV": 1.17}]}, "notes_on_the_results": {"doubts": ["A host atom's hop limits the path, and atoms can take wrong sites well under its top. Cycles with two host atoms on wrong sites weren't tried, so the barrier is an upper bound."]}, "run_times": ["r²SCAN relaxation of the perfect supercell, in our DFT code (192 atoms): 103 s on 16 vCPUs (AMD EPYC).", "r²SCAN single points at the full cutoff, on the fine mesh with a search for lower electronic states, and on the coarse mesh, in our DFT code, 6 runs (191 to 192 atoms): 64 to 84 s each on one H100.", "single points in PBEsol, RPBE, optB86b-vdW, in our DFT code, 4 runs (191 to 192 atoms): 13 to 32 s each on one H100.", "relaxations of a reference crystal or molecule in each functional, in our DFT code, 8 runs (1 to 8 atoms): 6 to 54 s each on 8 vCPUs (AMD EPYC).", "a search for forms and paths with the learned potential PET-MAD-S 1.6, which only proposes structures (191 atoms): 1,250 s on 16 vCPUs (AMD EPYC).", "a stretch of the search for the lowest path, which is many r²SCAN relaxations and elastic bands, in our DFT code (191 atoms): 91 s on one H100.", "a search for single sites' forms with the learned potential PET-MAD-S 1.6, which only proposes structures, 2 runs (191 to 192 atoms): 133 to 417 s each on 8 vCPUs (AMD EPYC).", "r²SCAN relaxations of one site, in our DFT code, 2 runs (191 to 192 atoms): 137 to 251 s each on 8 vCPUs (AMD EPYC, AMD EPYC 9755)."]}